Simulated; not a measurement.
{"formula": "In4As3P", "space_group": "Pmm2", "property": "point defect", "of": {"defect": "interstitial H"}, "method": {"name": "DD-RSH-CAM supercell at one k-point, with the atoms held where r²SCAN+rVV10 left them after a search in PBEsol, and corrected for its size", "program": "VASP 6.6.1, with our DFT code for the band gap and the permittivities, and pydefect 0.10.1 for the correction", "known_error": "Hydrogen's levels were 0.13 eV from measured ones on average in eight semiconductors."}, "notes": ["Those differ slightly, which adds to the error of any difference between the runs, and can by itself fail a check.", "Charges from +1 to −1 were calculated, in a supercell of 48 atoms whose images lie 10.4 Å apart. There, at one mean-value k-point, away from Γ, VASP relaxed twelve defect structures with PBEsol, and then, with r²SCAN+rVV10, the best at each charge that the defect held. A relaxation stops, often at its first step in the second functional, once it is predicted to gain under 4 meV more in the first or 8 meV in the second, and that gain is counted. One that runs out of steps may have up to 50 meV left. The size correction (after Kumagai and Oba) uses a static permittivity of 13.7 to 14.4 by axis, from our DFT code's perturbation theory with r²SCAN. That functional gives this crystal a direct gap of only 0.36 eV, so the permittivity is a rough one, from a coarse k-mesh that avoids the points of high symmetry.", "A shallow level's depth isn't the hybrid's own, since the model takes its mass and permittivity from the study in r²SCAN."], "caution": "Some of these results are doubtful; see the notes after them.", "values": {"host_band_gap_eV": 0.7, "stable_charges": [1, 0], "transition_levels": [{"charges": "+1/0", "above_valence_band_eV": 0.7, "below_conduction_band_eV": 0.0, "kind": "shallow donor"}]}, "structure": {"cell": {"a": 4.264, "b": 8.531, "c": 6.032}, "sites": [["In", "1a", 0, 0, 0], ["In", "1b", 0, 0.5, 0.0151], ["In", "2h", 0.5, 0.2559, 0.4998], ["As", "1c", 0.5, 0, 0.2544], ["As", "2g", 0, 0.2536, 0.7538], ["P", "1d", 0.5, 0.5, 0.2532]], "relaxed_in": "r²SCAN+rVV10", "starting_structure": "a calculated one from the Materials Project"}, "ground_state": {"method": "r²SCAN+rVV10", "program": "our DFT code", "energy_above_hull_meV_per_atom": 2, "magnetic_order": "none"}, "notes_on_the_results": {"notes": ["VASP then ran DD-RSH-CAM on two of the defect's structures and on the perfect cell, with the atoms held. Those are the states that were stable in r²SCAN or might become so, and the hybrid hasn't tested any other charge. The valence-band top is the perfect cell's highest level, moved by r²SCAN's step from its k-point to the true top, and the gap of 0.7 eV is DD-RSH-CAM's by our DFT code. DD-RSH-CAM's share of exact exchange falls from 100% at short range to 8% at long range, which is the inverse of the crystal's electronic permittivity, and is half way between at 0.4 Å.", "As the Fermi level rises through the gap, the defect's charge goes from +1 to 0. (+1/0) is shallow: no deeper state of its electron was found, and a hydrogen-like model with a calculated band mass of 0.057 free-electron masses binds it by under 0.01 eV. No negative state was found to be stable in the gap.", "Counting from the valence-band top, the study from r²SCAN+rVV10's energies, in HSE06's gap of 0.6 eV, has (+1/0) shallow, under 0.01 eV from the conduction-band bottom by a hydrogen-like model.", "At a charge of +1, it has 1 P at 1.44 Å.", "Only its likeliest places were calculated, so a lower one may have been missed. With so narrow a gap in r²SCAN the bands are far from parabolic, so the band mass is rough, and so is a shallow level's depth. Only the nearest neighbours are listed, so longer bonds may be left out.", "The remaining notes are on the crystal's structure and ground state.", "In r²SCAN+rVV10, a gap as narrow as this crystal's is often half the real one, or less."]}, "run_times": {"this_property": ["Our DFT code, r²SCAN DFPT permittivity and Born charges with their ground state (8 atoms, 180 k-points, further k-points of its own for the field's response): 1.7 min on 16 vCPUs (Intel Xeon).", "Our DFT code, RPA@r²SCAN dielectric matrix at one q-point with its ground state (8 atoms, 4 k-points, 915 empty bands, 150 eV screening cutoff): 20 s on 16 vCPUs (AMD EPYC).", "Our DFT code, DD-RSH-CAM single point (8 atoms, 108 k-points): 68 s on 16 vCPUs (AMD EPYC).", "Our DFT code, DD-RSH-CAM's screened stand-in single point with band energies (8 atoms, 108 k-points, bands at 3 k-points): 2.6 min on 16 vCPUs (AMD EPYC).", "Our DFT code, r²SCAN single point, 2 runs (8 atoms): 10 s (54 k-points) and 20 s (180 k-points) on 4 vCPUs (AMD EPYC).", "Our DFT code, r²SCAN single point with band energies (8 atoms, 108 k-points, bands at 135 k-points): 10 s on 16 vCPUs (AMD EPYC).", "Our DFT code, r²SCAN single point with band energies, 3 runs (8 atoms, 108 k-points): from 10 s (bands at 4 k-points) to 14 s (bands at 17 k-points) on 4 vCPUs (AMD EPYC), summing to 35 s.", "Our DFT code, HSE06 single point with band energies (8 atoms, 108 k-points, bands at 3 k-points): 2.3 min on 16 vCPUs (AMD EPYC).", "Our DFT code, r²SCAN DFPT permittivity and Born charges with their ground state (8 atoms, 54 k-points): 87 s on 16 vCPUs (AMD EPYC).", "Our DFT code, r²SCAN DFPT Γ-point phonons with their ground state (8 atoms, 54 k-points): 7.7 min on 16 vCPUs (AMD EPYC).", "pydefect, finite-size charge corrections, 14 runs: 2 to 3 s each on 4 vCPUs (AMD EPYC), summing to 40 s.", "Its runs, timed or not, include those on the perfect crystal, and the semilocal search for the defect's structures."]}}